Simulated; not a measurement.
{"material": "Ni(001) on SrO-ended SrTiO₃(001) (cubic perovskite structure)", "family": "metal films on oxides and halides", "design": {"metal": "Ni(001)", "substrate": "SrTiO3(001):SrO"}, "interface": "Ni(001) on SrO-ended SrTiO₃(001) (cubic perovskite structure)", "metal_structure": "fcc", "model": "A clean film on a clean face, at 0 K. It is strained to a common cell with at least six of its atoms to a layer, and never to a smaller one or a multiple of that, even where the two lattices match, so it usually meets the face at many different sites. The work of adhesion is the work to part them, or twice the metal's surface energy if that is less. The contact angle follows from it by the Young–Dupré equation.", "method": "r²SCAN+rVV10 with PAW at 450 eV, in the DFT code. The learned potential PET-MAD searched for the face's reconstruction and the film's placing, and DFT relaxed the lowest that it found, with the ceramic's lower half held and the film's outer layers rigid. There is no dipole correction. Each material's crystal and surface energy, and an insulator's band edges, were calculated once beforehand, and aren't among this design's timed runs.", "check_against_measurements": {"summary": "The work of adhesion was compared with published wetting, mostly read at second hand (Harding 1970, Ogino 1973, Li 1992, Gladkikh 2015, and others). Nearly all is of liquid drops, whose works were divided by 0.78, the median ratio of the liquids' measured tensions to the calculated surface energies. On 46 pairs, changes were 0.73 J/m² off, against 0.84 for predicting none, but changes of substrate alone were no better than predicting none, and Fe, Co and Ni on silica came out about 1 J/m² too low. So the least change is supported only for a change of metal. A single contact angle, fitted to all pairs, does better, at 0.60. Pairs that reacted in the laboratory were left out, though some are allowed here, such as Ti on MgO. The angle was not scored, and the height and the barrier are unchecked. Three pairs that were found later, on Y₂O₃ and BaTiO₃, were missed by 0.4 to 0.6 J/m², and leave those figures nearly as they are. Only 16 of the listed crystals were compared, so the rest are unchecked, as are films of Sb, Bi and compounds.", "properties": {"work of adhesion": {"bar": "missed, with an error in a change of 0.73 J/m² where at most 0.45 was allowed, and 73% of signs right where 80% were needed", "least_change_taken_as_resolved": "0.8 J/m²"}}, "failed": {"a work of adhesion's change between two substrates": "an error in a change of 0.68 J/m², against a bar of 0.45 and 0.60 for predicting no change"}}, "warnings": ["A barrier below about 1 eV may be no barrier at all, since r²SCAN's Fermi level stops near its own conduction edge, which lies up to 0.8 eV below HSE06's.", "The pair was screened for reactions by a potential with no spin, which can miss this metal's.", "There is no Hubbard U, and no spin unless the metal is a magnet, so electrons that pass to the oxide's cations are poorly described."], "work_of_adhesion_J_per_m2": 1.13, "work_to_part_J_per_m2": 1.13, "work_to_part_before_sides_relax_J_per_m2": 1.79, "work_to_part_by_PET_MAD_J_per_m2": 0.76, "contact_angle_degrees": 128, "metal_surface_energy_J_per_m2": 2.91, "ceramic_surface_energy_mean_of_both_faces_J_per_m2": 1.43, "first_layer_above_highest_ceramic_atom_angstrom": 2.29, "first_layer_to_nearest_ceramic_atom": {"Ni–Sr": {"least_angstrom": 2.83, "mean_angstrom": 3.05}, "Ni–O": {"least_angstrom": 1.97, "mean_angstrom": 2.77}, "Ni–Ti": {"least_angstrom": 3.91, "mean_angstrom": 4.51}}, "in_the_top_angstrom_of_a_cell_of_the_bare_face": "1 O and 1 Sr", "area_angstrom2": 75.9, "film_principal_strains": [-0.014, -0.014], "angle_as_laid_between_film_shortest_in_plane_bond_and_face_shortest_repeat_degrees": 29.7, "k_mesh": [3, 3, 1], "electron_barrier_with_HSE06_edges_eV": 0.79, "ceramic_HSE06_gap_on_its_mesh_eV": 3.36, "barrier_range_over_the_middle_atoms_eV": 0.11, "barrier_definition": "The bulk's HSE06 conduction edge, lined up on the electrostatic potential at the slab's middle atoms, less the slab's r²SCAN+rVV10 Fermi level. The range is the span of those atoms' line-ups. That span is between single sites of a thin, relaxed slab, and isn't the mean's error. In 173 test designs the innermost atoms alone moved the mean by at most about 0.25 eV.", "bulk_HSE06_and_r2SCAN_edges_seconds_on_16_CPUs": 19, "structure_relaxed_by_PET_MAD": {"cell_angstrom": [[3.897, 7.794, 0.0], [-7.794, 3.897, 0.0], [0.0, 0.0, 28.346]], "elements": ["Sr", "Sr", "Sr", "Sr", "Sr", "O", "O", "O", "O", "O", "Ti", "Ti", "Ti", "Ti", "Ti", "O", "O", "O", "O", "O", "O", "O", "O", "O", "O", "Sr", "Sr", "Sr", "Sr", "Sr", "O", "O", "O", "O", "O", "Ti", "Ti", "Ti", "Ti", "Ti", "O", "O", "O", "O", "O", "O", "O", "O", "O", "O", "Sr", "Sr", "Sr", "Sr", "Sr", "O", "O", "O", "O", "O", "Ti", "Ti", "Ti", "Ti", "Ti", "O", "O", "O", "O", "O", "O", "O", "O", "O", "O", "Ni", "Ni", "Ni", "Ni", "Ni", "Ni", "Ni", "Ni", "Ni", "Ni", "Ni", "Ni", "Ni", "Ni", "Ni", "Ni", "Ni", "Ni", "Ni", "Ni", "Ni", "Ni", "Ni", "Ni", "Ni", "Ni", "Ni", "Ni", "Ni", "Ni", "Ni", "Ni", "Ni", "Ni", "Ni", "Ni", "Ni", "Ni", "Ni", "Ni", "Ni", "Ni", "Ni", "Ni", "Ni", "Ni", "Ni", "Ni", "Ni", "Ni", "Ni", "Ni"], "positions_angstrom": [[-3.874, 3.867, 15.031], [-3.924, 7.822, 15.032], [-3.868, 11.714, 15.029], [-0.005, 3.897, 15.093], [-0.031, 7.773, 15.029], [-2.064, 1.771, 15.286], [-2.122, 5.966, 15.288], [-1.941, 9.743, 15.256], [-5.667, 5.725, 15.286], [2.07, 6.025, 15.286], [-1.96, 1.927, 13.336], [-1.974, 5.856, 13.338], [-1.951, 9.744, 13.301], [-5.828, 5.838, 13.334], [1.954, 5.867, 13.339], [-0.001, 9.743, 13.245], [-3.895, 5.846, 13.192], [-3.891, 9.739, 13.248], [0.008, 1.958, 13.383], [-0.002, 5.838, 13.382], [-1.938, 3.893, 13.382], [-1.945, 7.798, 13.247], [-5.844, 3.893, 13.245], [-5.853, 7.799, 13.384], [1.952, 7.795, 13.19], [-3.892, 3.894, 11.292], [-3.901, 7.799, 11.292], [0.0, 0.002, 11.29], [-0.002, 3.898, 11.307], [-0.004, 7.788, 11.292], [-1.919, 1.988, 11.351], [-1.909, 5.818, 11.351], [-1.949, 9.741, 11.324], [-5.883, 5.873, 11.352], [1.923, 5.808, 11.351], [-1.949, 1.949, 9.406], [-1.949, 5.846, 9.406], [-1.949, 9.743, 9.406], [-5.846, 5.846, 9.406], [1.948, 5.846, 9.406], [-3.897, 1.949, 9.406], [-3.897, 5.846, 9.406], [-3.897, 9.743, 9.406], [0.0, 1.949, 9.406], [0.0, 5.846, 9.406], [-1.949, 3.897, 9.406], [-1.949, 7.794, 9.406], [-5.846, 3.897, 9.406], [1.948, 3.897, 9.406], [1.948, 7.794, 9.406], [-3.884, 3.912, 7.338], [-3.884, 7.809, 7.338], [-7.781, 3.912, 7.338], [0.014, 3.912, 7.338], [0.014, 7.809, 7.338], [-1.96, 1.939, 7.431], [-1.96, 5.836, 7.431], [-1.96, 9.734, 7.431], [-5.857, 5.836, 7.431], [1.937, 5.836, 7.431], [-1.901, 1.997, 5.595], [-1.901, 5.894, 5.595], [-1.901, 9.791, 5.595], [-5.798, 5.894, 5.595], [1.996, 5.894, 5.595], [-0.046, 9.705, 5.501], [-3.943, 5.808, 5.501], [-3.943, 9.705, 5.501], [-0.046, 1.911, 5.501], [-0.046, 5.808, 5.501], [-1.991, 3.857, 5.5], [-1.991, 7.754, 5.5], [-5.888, 3.857, 5.5], [1.906, 3.857, 5.5], [1.906, 7.754, 5.5], [1.562, 9.234, 17.177], [-1.647, 4.134, 17.71], [-3.838, 3.194, 17.744], [-0.679, 7.752, 17.743], [-2.437, 6.251, 17.177], [-5.361, 5.44, 17.17], [-7.1, 3.932, 17.743], [-1.938, 9.746, 17.161], [-3.93, 8.498, 17.744], [-6.125, 7.56, 17.705], [-0.223, 2.239, 17.706], [-5.445, 10.249, 17.174], [0.245, 5.551, 17.707], [-0.928, 0.56, 19.294], [0.012, 3.895, 19.421], [-2.094, 2.629, 19.37], [0.948, 7.23, 19.292], [-1.256, 5.999, 19.37], [-3.326, 4.83, 19.294], [-5.412, 3.593, 19.344], [-0.293, 9.318, 19.348], [-2.36, 8.093, 19.345], [-4.448, 6.857, 19.29], [-6.517, 5.686, 19.369], [-3.581, 10.164, 19.353], [-5.677, 9.058, 19.37], [1.36, 8.84, 21.112], [-1.637, 4.343, 21.112], [-3.736, 3.144, 21.112], [-0.738, 7.641, 21.112], [-2.836, 6.442, 21.112], [-4.935, 5.243, 21.112], [-7.033, 4.044, 21.112], [-1.937, 9.739, 21.112], [-4.036, 8.54, 21.112], [-6.134, 7.341, 21.112], [-0.438, 2.245, 21.112], [-5.235, 10.638, 21.112], [0.461, 5.542, 21.112], [-0.888, 0.596, 22.846], [0.012, 3.894, 22.846], [-2.087, 2.694, 22.846], [0.911, 7.191, 22.846], [-1.188, 5.992, 22.846], [-3.286, 4.793, 22.846], [-5.384, 3.594, 22.846], [-0.288, 9.29, 22.846], [-2.387, 8.09, 22.846], [-4.485, 6.891, 22.846], [-6.584, 5.692, 22.846], [-3.586, 10.189, 22.846], [-5.684, 8.99, 22.846]]}, "structure_relaxed_by_DFT": {"cell_angstrom": [[3.897, 7.794, 0.0], [-7.794, 3.897, 0.0], [0.0, 0.0, 28.346]], "elements": ["Sr", "Sr", "Sr", "Sr", "Sr", "O", "O", "O", "O", "O", "Ti", "Ti", "Ti", "Ti", "Ti", "O", "O", "O", "O", "O", "O", "O", "O", "O", "O", "Sr", "Sr", "Sr", "Sr", "Sr", "O", "O", "O", "O", "O", "Ti", "Ti", "Ti", "Ti", "Ti", "O", "O", "O", "O", "O", "O", "O", "O", "O", "O", "Sr", "Sr", "Sr", "Sr", "Sr", "O", "O", "O", "O", "O", "Ti", "Ti", "Ti", "Ti", "Ti", "O", "O", "O", "O", "O", "O", "O", "O", "O", "O", "Ni", "Ni", "Ni", "Ni", "Ni", "Ni", "Ni", "Ni", "Ni", "Ni", "Ni", "Ni", "Ni", "Ni", "Ni", "Ni", "Ni", "Ni", "Ni", "Ni", "Ni", "Ni", "Ni", "Ni", "Ni", "Ni", "Ni", "Ni", "Ni", "Ni", "Ni", "Ni", "Ni", "Ni", "Ni", "Ni", "Ni", "Ni", "Ni", "Ni", "Ni", "Ni", "Ni", "Ni", "Ni", "Ni", "Ni", "Ni", "Ni", "Ni", "Ni", "Ni"], "positions_angstrom": [[-3.875, 3.861, 15.006], [-3.917, 7.829, 15.006], [-3.86, 11.712, 15.006], [0.0, 3.896, 15.073], [-0.035, 7.773, 15.006], [-2.067, 1.748, 15.26], [-2.148, 5.964, 15.26], [-1.946, 9.744, 15.241], [-5.644, 5.725, 15.26], [2.069, 6.045, 15.26], [-1.954, 1.922, 13.324], [-1.974, 5.851, 13.325], [-1.948, 9.742, 13.293], [-5.819, 5.839, 13.324], [1.955, 5.871, 13.325], [-0.003, 9.747, 13.231], [-3.896, 5.845, 13.162], [-3.893, 9.738, 13.232], [0.006, 1.96, 13.37], [-0.005, 5.834, 13.37], [-1.936, 3.891, 13.37], [-1.943, 7.798, 13.232], [-5.85, 3.893, 13.231], [-5.856, 7.799, 13.37], [1.949, 7.794, 13.162], [-3.893, 3.891, 11.28], [-3.901, 7.799, 11.28], [0.006, 0.003, 11.28], [0.0, 3.897, 11.3], [-0.005, 7.79, 11.28], [-1.922, 1.988, 11.342], [-1.909, 5.819, 11.342], [-1.949, 9.742, 11.316], [-5.885, 5.872, 11.342], [1.922, 5.805, 11.342], [-1.949, 1.949, 9.406], [-1.949, 5.846, 9.406], [-1.949, 9.743, 9.406], [-5.846, 5.846, 9.406], [1.948, 5.846, 9.406], [-3.897, 1.949, 9.406], [-3.897, 5.846, 9.406], [-3.897, 9.743, 9.406], [0.0, 1.949, 9.406], [0.0, 5.846, 9.406], [-1.949, 3.897, 9.406], [-1.949, 7.794, 9.406], [-5.846, 3.897, 9.406], [1.948, 3.897, 9.406], [1.948, 7.794, 9.406], [-3.884, 3.912, 7.338], [-3.884, 7.809, 7.338], [-7.781, 3.912, 7.338], [0.014, 3.912, 7.338], [0.014, 7.809, 7.338], [-1.96, 1.939, 7.431], [-1.96, 5.836, 7.431], [-1.96, 9.734, 7.431], [-5.857, 5.836, 7.431], [1.937, 5.836, 7.431], [-1.901, 1.997, 5.595], [-1.901, 5.894, 5.595], [-1.901, 9.791, 5.595], [-5.798, 5.894, 5.595], [1.996, 5.894, 5.595], [-0.046, 9.705, 5.501], [-3.943, 5.808, 5.501], [-3.943, 9.705, 5.501], [-0.046, 1.911, 5.501], [-0.046, 5.808, 5.501], [-1.991, 3.857, 5.5], [-1.991, 7.754, 5.5], [-5.888, 3.857, 5.5], [1.906, 3.857, 5.5], [1.906, 7.754, 5.5], [1.506, 9.182, 17.217], [-1.647, 4.191, 17.751], [-3.818, 3.213, 17.763], [-0.68, 7.718, 17.763], [-2.506, 6.292, 17.218], [-5.285, 5.397, 17.216], [-7.107, 3.97, 17.763], [-1.944, 9.742, 17.206], [-3.967, 8.478, 17.763], [-6.138, 7.498, 17.75], [-0.29, 2.244, 17.751], [-5.396, 10.301, 17.218], [0.299, 5.547, 17.751], [-0.935, 0.561, 19.322], [0.005, 3.896, 19.435], [-2.1, 2.642, 19.391], [0.943, 7.23, 19.322], [-1.25, 6.001, 19.391], [-3.33, 4.834, 19.322], [-5.421, 3.594, 19.352], [-0.296, 9.321, 19.352], [-2.364, 8.095, 19.353], [-4.454, 6.854, 19.321], [-6.535, 5.688, 19.391], [-3.592, 10.162, 19.354], [-5.684, 9.046, 19.391], [1.354, 8.842, 21.145], [-1.644, 4.345, 21.145], [-3.742, 3.146, 21.145], [-0.745, 7.643, 21.145], [-2.843, 6.444, 21.145], [-4.942, 5.245, 21.145], [-7.04, 4.045, 21.145], [-1.944, 9.741, 21.145], [-4.042, 8.542, 21.145], [-6.141, 7.343, 21.145], [-0.445, 2.247, 21.145], [-5.241, 10.64, 21.145], [0.454, 5.544, 21.145], [-0.894, 0.598, 22.879], [0.005, 3.896, 22.879], [-2.094, 2.696, 22.879], [0.904, 7.193, 22.879], [-1.194, 5.994, 22.879], [-3.293, 4.795, 22.879], [-5.391, 3.596, 22.879], [-0.295, 9.292, 22.879], [-2.393, 8.092, 22.879], [-4.492, 6.893, 22.879], [-6.59, 5.694, 22.879], [-3.592, 10.191, 22.879], [-5.691, 8.992, 22.879]]}, "run_times": ["search of a film's placings with PET-MAD (127 atoms): 153 s on 16 vCPUs (AMD EPYC).", "r²SCAN+rVV10 relaxation of a slab (127 atoms): 560 s on 60 vCPUs (AMD EPYC).", "r²SCAN+rVV10 relaxation of a slab, 4 runs (52 to 75 atoms): 53 to 3,393 s each on 16 vCPUs (AMD EPYC, Intel Xeon).", "r²SCAN+rVV10 levels of a slab (127 atoms): 103 s on 60 vCPUs (AMD EPYC)."]}